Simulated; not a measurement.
{"formula": "Ba2YbIrO6", "space_group": "Fm-3m", "property": "phonon spectrum", "method": {"name": "harmonic phonons by finite displacements in r²SCAN", "program": "The DFT code for the forces and phonopy 4.13 for the interpolation, with our own scripts for the force constants and sums", "known_error": "Our tests against measurement had no spectrum whose electrons changed their state."}, "notes": ["The values leave out spin–orbit coupling.", "The remaining notes are on the crystal's structure and ground state.", "r²SCAN binds trivalent Yb too weakly, by about 0.6 eV for each Yb atom beyond its usual error, and divalent YbCl₂ by 0.4, in our tests against measurement. It also puts Yb's filled 4f levels too high, which narrows the gap of a compound of divalent Yb or closes it.", "The magnetic orders were compared without spin–orbit coupling, which is strong on Ir, and can change which is lowest.", "r²SCAN can give a metal moments that are too large, or that the real one lacks, and can choose the wrong order."], "caution": "Some of these results are doubtful; see the notes after them.", "structure": {"cell": {"a": 8.307}, "sites": [["Ba", "8c", 0.25, 0.25, 0.25], ["Yb", "4a", 0, 0, 0], ["Ir", "4b", 0.5, 0.5, 0.5], ["O", "24e", 0.2636, 0, 0]], "relaxed_in": "r²SCAN", "starting_structure": "a calculated one from the Alexandria database"}, "values": {"has_imaginary_modes": null, "highest_frequency_cm-1": null, "mean_frequency_cm-1": null, "zero_point_energy_meV_per_atom": null, "vibrational_entropy_J_per_K_mol_atoms": null, "isochoric_heat_capacity_J_per_K_mol_atoms": null}, "ground_state": {"method": "r²SCAN", "program": "dft", "energy_above_hull_meV_per_atom": 0, "magnetic_order": "ferromagnetic"}, "notes_on_the_results": {"notes": ["The spectrum isn't settled, since shifts of the atoms by about 0.003 Å changed the energy or the moments by more than harmonic forces allow.", "So the following numbers, which the forces give all the same, don't count as values. They may be far off, and show neither that the crystal is stable nor that it would distort. They were found by frozen waves at 4 distinct wavevectors, interpolated by phonopy from a superlattice that is at least 11 Å across. Its magnetic state has less symmetry than its space group, as has any distortion that comes with it, which can split modes, and where it makes two kinds of one named point, the softer is listed. The lowest mode is 39i cm⁻¹ at L.", "At Γ the optical modes are at 91, 91 (×2), 99, 108 (×2), 109 (×2), 109, 180 (×2), 182, 285 (×2), 289, 302 (×2), 331, 342 (×2), 357, 570 (×2), 581 (×2), 582 and 724 cm⁻¹. No mode elsewhere is higher.", "On the zone's boundary, where a wave doubles the cell, the lowest mode at each point is 39i cm⁻¹ at L and 82 cm⁻¹ at X.", "With every imaginary mode, which is 1.0% of all, taken as a real one of the same size, the sums over the zone give a mean frequency of 276 cm⁻¹, a zero-point energy of 51.4 meV per atom, and at 298 K an entropy of 26.6 and a heat capacity of 20.8 J/(K·mol of atoms). The lowest gap in the spectrum runs from 439 to 501 cm⁻¹.", "The remaining notes are on the crystal's structure and ground state.", "With an open 4f shell on Yb, the crystal may really have a gap: in our tests r²SCAN left none in NaYbS₂, to which HSE06 gave 2.2 eV."]}, "run_times": {"this_property": ["r²SCAN single point, 11 runs (10 atoms, 8×8×8 k-mesh, spin-polarised): 48 s to 12 min each on 16 vCPUs (Intel Xeon), summing to 1.7 h.", "r²SCAN single point, 24 runs (20 atoms, 256 k-points, spin-polarised): 8.3 to 31 min each on 32 vCPUs, summing to 7.0 h.", "r²SCAN single point, with its SCF unconverged, 44 runs (20 atoms, 256 k-points, spin-polarised): 13 to 49 min each on 16 vCPUs, summing to 19 h.", "phonopy, phonon spectrum and thermal properties from given force constants (10 atoms): 2 s on 4 vCPUs (Intel Xeon).", "Together these used 551 vCPU-hours."]}}